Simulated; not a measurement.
{"property": "core-level binding energies and their shifts (XPS)", "surface": "amorphous Al₂O₃ with 7.2 F per nm²", "species": "GaMe3 (trimethylgallium), adsorbed whole. 1 of its C is bonded to 1 Al of the surface; its Ga is bonded to 1 O of the surface. Within the slab 1 Al–O bond opened.", "structure_from": "r²SCAN+rVV10 in our DFT code relaxed it, after a search with a learned potential. It's the lowest structure found in which the adsorbate stays whole, but the search also met a lower product of a reaction. In that functional it lies at -0.97 eV from the clean slab and the free adsorbate.", "series": ["Core levels after adsorption of the compounds MMe3 on amorphous Al₂O₃ with 7.2 F per nm², changing the central atom M", "Core levels after adsorption of GaMe3 on amorphous Al₂O₃, changing how the surface is ended"], "slab": "The slab was cut from a glass that the learned potential PET-MAD-S 1.6 quenched from the melt, and that r²SCAN+rVV10 relaxed to zero stress. Its lower part is held, and carries three split water molecules. That potential placed the water, and annealed the slab, and r²SCAN+rVV10 then chose among several forms. The top's F atoms took the places of the hydroxyls from four split water molecules. Here its cell has 36 Al, 53 O, 8 F, 15 H, Ga and 3 C in all, on 1.11 nm², which makes 0.90 of the added species per nm². This is one patch of 1.1 nm² of one glass, whose sites differ from each other and from other patches'. The clean face is metastable, as a rearranged form of a slab of 103 atoms lies about 1.2 eV lower in r²SCAN+rVV10.", "definition": "A binding energy is the energy that takes one electron out of that atom's core shell, with the other electrons relaxed and the nuclei held, as in the main line of an X-ray photoelectron spectrum (XPS). It counts from the clean face's vacuum level, with the substrate's own lines held where they are on the clean face, as spectra are aligned in practice. A measured spectrum counts from the sample's Fermi level, and so lies several eV lower, so it's the distances between the lines here, the substrate's included, that compare with one. A shift is this line less the other, so that a positive one is a higher binding energy. Its initial-state part is the change in the depth of the shell's Kohn–Sham level without a hole, and its final-state part is the rest, which is negative where the hole is better screened. Satellites, multiplets and vibrations are left out.", "method": "Plane-wave PAW DFT in VASP 6.6.1, in r²SCAN, HSE06 and PBEsol, all on that one structure, with a cutoff of 450 eV, real-space projectors, Gaussian smearing of 0.05 eV, the Γ point, and the Coulomb kernel cut off across the vacuum. The PAW files are Al_GW, O, F, H, Ga_d and C. Each energy is the difference of two self-consistent total energies, with and without the hole (ΔSCF). The hole is spherical and has no spin, and the rest of the core is frozen. The runs have no spin. The electron leaves the slab. Our own classical correction turns the thin slab, with a hole in every cell, into a thick solid with one hole. It treats the hole as a charge in a layered dielectric (after Komsa and Pasquarello, Phys. Rev. Lett. 110, 095505, 2013), whose permittivity is the slab's own answer to a field in r²SCAN. With a hole the bands' fillings are held, with few or no empty bands, so VASP's warnings of too few bands and of their order are expected. The energy is minimised until a step gains under 3 meV, or for at most 16 steps (twice, if those still gain over 30), in PBEsol from the ground state's orbitals, and then in each other functional from the last one's. That aims at the state which grows out of the ground state, though where the hole pulls an empty level down, electrons can drift into it. Charges are Bader's, from critic2, and count the hole's own. They're only a rough guide to a shift, since a hole makes its atom's basin swell, and the border between two atoms of one element moves easily. So a species' gain of Bader electrons overstates what the hole draws from the slab, most of all where its atom is bonded to the surface. A bond here is a distance within about 0.4 Å of the sum of two covalent radii.", "scale": "The calculation gives only differences, so each functional is made to match one measured line of each element, which no shift depends on: Ga 2p3/2 at 1116.4 eV from the Fermi level in gallium (as given by the X-Ray Data Booklet), with HSE06 made to match r²SCAN on GaMe3 gas instead; C 1s at 290.84 eV in CH4 gas (as given by Wang and Chong, 2025); O 1s at 539.9 eV in H2O gas (as given by Ozaki et al., 2016); Al 2p3/2 at 72.7 eV from the Fermi level in aluminium (as given by Preobrajenski et al., 2021), with HSE06 made to match r²SCAN on AlCl3 gas instead. ", "known_errors": "Our lab check was on OH, water and small molecules on oxides, half of them on TiO₂. r²SCAN missed 14 measured shifts between two lines of one element in one sample by 0.30 eV on average, or 11% of their mean size (HSE06 by 0.31 eV and PBEsol by 0.29 eV), and by 1.1 at most, and had the right sign in 14 of the 14 of 0.2 eV or more. It missed 4 distances between lines of unlike elements by 0.34 eV on average, or 0.16% (HSE06 by 0.26 eV and PBEsol by 0.53 eV), and by 0.5 at most. That met our own marks. It had no case like this one, with such a species on this sort of substrate, so these values' errors may be larger. The scale of Ga and Al is set in a metallic crystal, and carries over to other materials less well. On such scales r²SCAN's binding energies of gases were off from measurements by -0.1 to +0.1 eV for Sn, -1.2 to -0.3 eV for Ti, -1.1 to -0.3 eV for Cr, +0.3 to +0.4 eV for Fe and +0.2 to +0.9 eV for Co (at most 0.3%), and no other element was tested. A distance between such a line and another element's has that error too, and shifts between like compounds should be surer. On the molecules by which we chose the PAW files, r²SCAN's shifts differed on average from those of all-electron PySCF, whose whole core relaxes, by 0.04 eV for Ga (2%; 4 molecules; 0.29 eV in the final-state part alone), 0.05 eV for C (1%; 10 molecules; 0.03 eV in the final-state part alone), 0.03 eV for O (2%; 8 molecules; 0.05 eV in the final-state part alone) and 0.15 eV for Al (6%; 6 molecules; 0.09 eV in the final-state part alone). In tests on a few insulators and semiconductors, a line moved by 0.03 eV on average and 0.16 at most with the holes twice as far apart, at the same coverage (21 holes, in PBEsol); by 0.03 eV on average and 0.10 at most with a thicker slab (9 holes, in PBEsol); by 0.01 eV on average and 0.08 at most with a finer k-mesh (15 holes, in PBEsol); by 0.03 eV on average and 0.13 at most with a cutoff of 600 eV and exact projectors (9 holes, in r²SCAN). Between our thin slabs of one compound, the distance of the substrate's own lines from each other varies by up to about 0.4 eV (0.7 in SrTiO₃). No shift of a surface species from a free molecule was checked against measurements, and such a one also has the error of the face's vacuum level. The lines are for this coverage, and include the field of the species in the other cells. In three PBEsol tests outside metals, a quarter of the coverage moved a line by 0.14 to 0.37 eV, or 14 to 27% of the species' change to the vacuum level. A line also depends on its structure: bonds 0.02 Å shorter moved one molecule's Hf 4f by 0.22 eV.", "substrate": {"about": "Its own lines are of a hole on one atom near the clean slab's middle, which is only 5 Å under its outermost atoms, moved by their initial-state shifts to the mean of that element's atoms there.", "binding_energy_eV": {"Al 2p3/2": {"r²SCAN": 81.18, "HSE06": 81.2, "PBEsol": 80.92}, "O 1s": {"r²SCAN": 537.72, "HSE06": 537.72, "PBEsol": 537.74}}, "standard_deviation_of_those_atoms'_levels_in_r²SCAN_eV": {"Al": 0.41, "O": 0.36}, "electronic_permittivity_in_the_slab's_middle_in_r²SCAN": 2.8, "change_of_the_vacuum_level_from_the_clean_face's_in_r²SCAN_eV": -0.78}, "lines": [{"line": "Ga 2p3/2", "atom": "Ga1", "which_is": "Ga in GaMe3, bonded to 3 C, and to O of the surface", "atoms_like_it_with_itself": 1, "bond_lengths_ang": {"C": [1.93, 1.95, 2.2], "surface O": [2.16]}, "height_over_the_clean_face's_outermost_heavy_atom_ang": 0.1, "binding_energy_eV": {"r²SCAN": 1124.06, "HSE06": 1124.12, "PBEsol": 1123.87}, "shifts": [{"from": "free GaMe3's Ga bonded to 3 C", "eV": {"r²SCAN": 0.9, "HSE06": 0.96, "PBEsol": 0.8}, "initial-state_part_in_r²SCAN_eV": 1.78, "final-state_part_in_r²SCAN_eV": -0.88}], "in_r²SCAN": {"bader_charge_without_and_with_the_hole_e": [1.33, 1.6], "species'_gain_of_bader_electrons_with_the_hole": 0.15, "correction_for_the_hole's_images_already_included_eV": 2.99}}, {"line": "C 1s", "atom": "C2", "which_is": "C in GaMe3, bonded to 3 H and Ga, and to Al of the surface", "atoms_like_it_with_itself": 1, "bond_lengths_ang": {"H": [1.09, 1.1, 1.1], "Ga": [2.2], "surface Al": [2.09]}, "height_over_the_clean_face's_outermost_heavy_atom_ang": 0.6, "binding_energy_eV": {"r²SCAN": 290.71, "HSE06": 290.77, "PBEsol": 290.74}, "shifts": [{"from": "free GaMe3's C bonded to 3 H and Ga", "eV": {"r²SCAN": 1.13, "HSE06": 1.17, "PBEsol": 1.07}, "initial-state_part_in_r²SCAN_eV": 2.01, "final-state_part_in_r²SCAN_eV": -0.88}], "in_r²SCAN": {"bader_charge_without_and_with_the_hole_e": [-0.76, -1.41], "species'_gain_of_bader_electrons_with_the_hole": 0.14, "correction_for_the_hole's_images_already_included_eV": 3.02}}, {"line": "C 1s", "atom": "C3", "which_is": "C in GaMe3, bonded to 3 H and Ga", "atoms_like_it_with_itself": 2, "bond_lengths_ang": {"H": [1.09, 1.09, 1.09], "Ga": [1.93]}, "height_over_the_clean_face's_outermost_heavy_atom_ang": 0.7, "binding_energy_eV": {"r²SCAN": 289.94, "HSE06": 289.98, "PBEsol": 289.98}, "shifts": [{"from": "free GaMe3's C bonded to 3 H and Ga", "eV": {"r²SCAN": 0.37, "HSE06": 0.38, "PBEsol": 0.31}, "initial-state_part_in_r²SCAN_eV": 1.23, "final-state_part_in_r²SCAN_eV": -0.86}], "in_r²SCAN": {"bader_charge_without_and_with_the_hole_e": [-0.4, -1.24], "species'_gain_of_bader_electrons_with_the_hole": 0.1, "range_of_the_like_atoms'_initial-state_shifts_from_this_one_eV": [0.0, 0.26], "correction_for_the_hole's_images_already_included_eV": 3.05}}, {"line": "O 1s", "atom": "O4", "which_is": "surface O bonded to 3 Al, and to Ga of the species", "atoms_like_it_with_itself": 1, "bond_lengths_ang": {"Al": [1.81, 1.82, 1.92], "species Ga": [2.16]}, "height_over_the_clean_face's_outermost_heavy_atom_ang": -2.0, "binding_energy_eV": {"r²SCAN": 538.62, "HSE06": 538.64, "PBEsol": 538.6}, "shifts": [{"from": "the substrate's own line", "eV": {"r²SCAN": 0.9, "HSE06": 0.92, "PBEsol": 0.86}, "initial-state_part_in_r²SCAN_eV": 0.98, "final-state_part_in_r²SCAN_eV": -0.08}], "in_r²SCAN": {"bader_charge_without_and_with_the_hole_e": [-1.64, -0.96], "correction_for_the_hole's_images_already_included_eV": 2.76}}, {"line": "Al 2p3/2", "atom": "Al5", "which_is": "surface Al bonded to F and 3 O, and to C of the species", "atoms_like_it_with_itself": 1, "bond_lengths_ang": {"F": [1.8], "O": [1.88, 1.92, 1.94], "species C": [2.09]}, "height_over_the_clean_face's_outermost_heavy_atom_ang": -1.5, "binding_energy_eV": {"r²SCAN": 81.93, "HSE06": 81.93, "PBEsol": 81.59}, "shifts": [{"from": "the substrate's own line", "eV": {"r²SCAN": 0.75, "HSE06": 0.73, "PBEsol": 0.67}, "initial-state_part_in_r²SCAN_eV": 0.8, "final-state_part_in_r²SCAN_eV": -0.05}], "in_r²SCAN": {"bader_charge_without_and_with_the_hole_e": [2.5, 2.82], "correction_for_the_hole's_images_already_included_eV": 2.8}}], "agreement_of_the_functionals": {"shifts_whose_sign_they_agree_on": 5, "shifts_whose_sign_they_disagree_on": 0, "their_mean_span": "0.10 eV, or 12% of the shifts' mean size"}, "clean_face's_top_atoms'_binding_energies_in_r²SCAN_eV": ["Al bonded to 2 F and 2 O, 1.0 Å deep: 81.18", "Al bonded to 2 F and 2 O, 2.4 Å deep: 81.94", "O bonded to 3 Al, 2.1 Å deep: 537.58", "O bonded to 3 Al, 2.3 Å deep: 538.76", "Al bonded to 2 F and 3 O, 1.5 Å deep: 81.08", "Al bonded to F and 4 O, 2.0 Å deep: 82.10", "Al bonded to 4 O and 2 F, 2.7 Å deep: 81.97", "Al bonded to 4 O, 2.9 Å deep: 80.53", "Al bonded to 4 O, 2.7 Å deep: 81.53"], "structure": {"about": "In Å, with z along the outward normal. The atoms with lines are numbered, and the rest of the species and the slab's nearest atoms follow.", "cell_ang": [[10.363, 0.0, 0.0], [-0.074, 10.699, 0.0], [0.0, 0.0, 23.0]], "atoms": ["Ga1 0.00 0.00 0.00", "C2 1.87 1.06 0.46", "C3 -0.11 -1.83 0.62", "O4 0.54 0.01 -2.09", "Al5 2.10 1.03 -1.62", "H -0.62 -2.46 -0.10", "H -0.70 -1.82 1.54", "H 0.87 -2.26 0.82", "H 1.45 0.69 1.41", "H 1.83 2.14 0.57", "H 2.91 0.73 0.56", "C -1.25 1.45 0.38", "H -1.00 2.41 -0.06", "H -2.28 1.19 0.12", "H -1.20 1.56 1.46", "F 3.50 2.13 -1.39", "Al 1.14 -1.43 -3.00", "Al -0.39 1.38 -2.87", "O 3.12 -0.54 -1.86", "O 0.99 2.41 -2.39", "F 2.83 -2.83 -0.09", "O -7.25 1.32 -3.77", "F -1.25 -3.58 -2.19", "O -2.06 1.92 -2.45", "O -0.28 1.07 -4.59", "O 1.31 -2.94 -2.15", "O -0.29 -2.08 -3.89", "F -2.09 4.68 -1.59", "Al -5.94 2.34 -2.92", "Al -6.37 -0.30 -3.54", "O -2.33 -0.74 -2.59", "O 2.51 -1.36 -4.14", "Al -2.78 3.54 -2.54", "Al -3.27 0.61 -2.98", "Al 1.55 3.85 -3.27", "Al -1.91 -2.27 -3.18", "Al 3.89 -1.99 -1.13", "F 2.80 -5.44 -0.51", "O -4.98 0.81 -2.77"]}, "run_times": ["the ground state of a slab in VASP, in PBEsol and then r²SCAN and then HSE06, with its answer to a field (116 atoms): 871 s on 16 vCPUs (Intel Xeon).", "a core hole of a slab in VASP, in PBEsol and then r²SCAN and then HSE06, 5 runs (116 atoms): 334 to 478 s each on 16 vCPUs (AMD EPYC, Intel Xeon)."]}